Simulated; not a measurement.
{"formula": "GeO2", "space_group": "I4/m", "property": "electric field gradients and quadrupole couplings", "method": {"name": "r²SCAN", "program": "dft", "known_error": "In our tests on 74 crystals, 83 quadrupole couplings of various elements lay typically 10% from the measured ones, and within 25% four times in five, though small ones can be far off."}, "notes": ["The gradients are for atoms at rest. Vzz is the tensor's principal value of largest size. A coupling is the size of eQVzz/h, for the isotope's tabulated quadrupole moment Q (Stone, IAEA, INDC(NDS)-0833, 2021). A site's number counts its element's sites in the structure's order.", "The remaining notes are on the crystal's structure and ground state.", "The gap in r²SCAN is typically 20 to 30% too narrow, by our tests."], "caution": "Some of these results are doubtful; see the notes after them.", "values": {"sites": {"Ge": {"Vzz_1e21_V_per_m2": 3.03, "asymmetry": 0.96, "isotope": "73Ge", "quadrupole_coupling_size_MHz": 14.3, "highest_NQR_line_MHz": 2.2}, "O1": {"Vzz_1e21_V_per_m2": -12.8, "asymmetry": 0.13, "Vzz_axis": "at right angles to c", "isotope": "17O", "quadrupole_coupling_size_MHz": 7.9, "highest_NQR_line_MHz": 2.36}, "O2": {"Vzz_1e21_V_per_m2": -7.53, "asymmetry": 0.08, "Vzz_axis": "at right angles to c", "isotope": "17O", "quadrupole_coupling_size_MHz": 4.66, "highest_NQR_line_MHz": 1.4}}}, "structure": {"cell": {"a": 9.753, "c": 2.864}, "sites": [["Ge", "8h", 0.1493, 0.331, 0], ["O", "8h", 0.0422, 0.6617, 0], ["O", "8h", 0.2949, 0.6543, 0]], "relaxed_in": "r²SCAN", "starting_structure": "a calculated one from the Open Quantum Materials Database"}, "ground_state": {"method": "r²SCAN", "program": "dft", "energy_above_hull_meV_per_atom": 67, "magnetic_order": "none"}, "notes_on_the_results": {"notes": ["By Löwdin's projections, O1's p orbital along the axis of Vzz holds 1.89 electrons, and the two across it 1.58 each on average; O2's p orbital along the axis of Vzz holds 1.80 electrons, and the two across it 1.59 each on average. These counts move charge from anions to cations, so they compare only between sites with like neighbours, and to about 0.03 electron. In our tests such counts followed large changes of a gradient, but not always those of about 10%.", "Where the asymmetry is near 1, Vzz's sign and axis say little.", "The remaining notes are on the crystal's structure and ground state.", "The crystal lies 67 meV per atom above another structure of this formula, one from the Materials Project in space group P4_2/mnm."]}, "run_times": {"this_property": ["r²SCAN single point with electric field gradients (12 atoms, 324 k-points): 17 s on 4 vCPUs (Intel Xeon).", "r²SCAN single point (12 atoms, 324 k-points): 28 s on 4 vCPUs (Intel Xeon).", "Together these used 3.0 vCPU-minutes."]}}